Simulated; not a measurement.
{"formula": "LaAsO4", "space_group": "P2_1/c", "property": "band gap under pressure", "method": {"name": "r²SCAN, from cells of slightly less and more volume with the shape and atoms relaxed, at 0 K", "program": "dft", "known_error": "In our tests of r²SCAN on nine mostly stiff crystals without moments, the gap's dE/d ln V was on average 1.0 eV from the measured one and its dE/dP 7 meV per GPa, though a soft crystal's error per GPa can be many times that."}, "notes": ["The remaining notes are on the crystal's structure and ground state.", "The gap in r²SCAN is typically 20 to 30% too narrow, by our tests."], "structure": {"cell": {"a": 6.777, "b": 7.234, "c": 8.448, "beta": 126.32}, "sites": [["La", "4e", 0.1829, 0.1544, 0.2823], ["As", "4e", 0.3094, 0.6632, 0.1958], ["O", "4e", 0.1067, 0.6597, 0.6103], ["O", "4e", 0.1791, 0.0019, 0.7471], ["O", "4e", 0.3416, 0.6086, 0.0174], ["O", "4e", 0.3986, 0.2142, 0.1195]], "relaxed_in": "r²SCAN", "starting_structure": "a calculated one from the Materials Project"}, "values": {"gap_slope_with_pressure_meV_per_GPa": 37.7, "gap_slope_with_log_volume_eV": -3.98, "least_direct_gap_slope_with_log_volume_eV": -4.89, "hydrostatic_bulk_modulus_GPa": 106}, "ground_state": {"method": "r²SCAN", "program": "dft", "energy_above_hull_meV_per_atom": 0, "band_gap_eV": 5.14, "magnetic_order": "none"}, "notes_on_the_results": {"notes": ["With 2% less and more volume (steps of 0.02 in ln V), and the shape and atoms relaxed, the pressure changes by +2.22 and −2.01 GPa, which is a bulk modulus of 106 GPa. Each 1% of volume changes a by 0.29%, b by 0.34% and c by 0.26%, and the angles too.", "The r²SCAN gap changes by +79 meV when squeezed and by −80 meV when stretched, so dE/d ln V is −3.98 eV and dE/dP is 37.7 meV per GPa.", "The least direct gap changes by +99 meV when squeezed and by −97 meV when stretched, so its dE/d ln V is −4.89 eV and its dE/dP is 46.3 meV per GPa."]}, "run_times": {"this_property": ["r²SCAN relaxation in a fixed cell, 7 runs (24 atoms, 126 k-points): from 13 s (1 step) to 46 s (5 steps) on 16 vCPUs (AMD EPYC), summing to 3.6 min.", "r²SCAN single point with band energies, 3 runs (24 atoms, bands at 55 k-points): from 13 s to 20 s (both of those: 36 k-points) on 16 vCPUs (AMD EPYC), summing to 48 s.", "Together these used 71 vCPU-minutes."]}}